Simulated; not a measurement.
{"formula": "KCoZrS3", "space_group": "Cmcm", "property": "relaxed structure and formation energy", "method": {"name": "r²SCAN", "program": "dft", "known_error": "On compounds other than oxides and halides in our tests, it missed measured formation enthalpies by 0.06 eV per atom and volumes by 1.6% on average. Its competing phases and elements may have used any of our builds. Put on one zero, their energies agreed within 0.13 meV per atom in nine of ten, but about one magnetic run in fifty ended in another state."}, "notes": ["A learned potential took the relaxation's first steps, and DFT finished it. No distortion of lower symmetry was looked for, except any that an order of spins or orbitals brings, so the crystal may be unstable against one.", "The hull is built from a list of measured and predicted phases of these elements, in the same method. Most of those were relaxed by a learned potential and then loosely by DFT, which in a few left the potential's cell as it was.", "In our tests the cohesive energies of 22 transition metals missed by 0.4 eV per atom on average, and a compound carries its elements' errors in proportion.", "A label such as S1 counts that element's sites, in the structure's order.", "Its gap is called direct or indirect in the zone of the magnetic cell, which is twice as large as the crystal's primitive cell and folds its bands.", "r²SCAN's large moments can open a gap in a chalcogenide or pnictide of Fe, Co or Ni that is really a metal, as FeSe is, though a real gap may also be over twice as wide.", "r²SCAN can choose the wrong magnetic order, or give one to a crystal that really has none."], "structure": {"cell": {"a": 3.706, "b": 14.207, "c": 9.812}, "sites": [["K", "4c", 0, 0.2623, 0.25], ["Co", "4c", 0, 0.5409, 0.25], ["Zr", "4a", 0, 0, 0], ["S", "4c", 0, 0.9408, 0.25], ["S", "8f", 0, 0.3775, 0.5534]], "relaxed_in": "r²SCAN", "before_relaxation": {"source": "a calculated one from the Alexandria database", "space_group": "Cmcm", "cell": {"a": 3.7, "b": 14.462, "c": 9.74}, "sites": [["K", "4c", 0, 0.2552, 0.25], ["Co", "4c", 0, 0.5272, 0.25], ["Zr", "4a", 0, 0, 0], ["S", "4c", 0, 0.9353, 0.25], ["S", "8f", 0, 0.3809, 0.5624]]}}, "values": {"formation_energy_eV_per_atom": -1.455, "energy_above_hull_meV_per_atom": 0, "cohesive_energy_eV_per_atom": 4.81, "band_gap_eV": 0.5, "gap_is_direct": true, "least_direct_gap_eV": 0.5, "density_g_per_cm3": 3.67, "volume_Å3_per_atom": 21.53, "magnetic_order": "antiferromagnetic", "kind_of_order_is_decided_in_this_method": true, "net_moment_μB_per_formula_unit": 0.0, "dimensions_of_bonding": 3, "is_polar": false, "nearest_neighbours_Å": {"Co–S": 2.25, "Zr–S": 2.59, "K–S": 3.14}, "neighbours": {"K": "8 S (2 at 3.14, 4 at 3.33 and 2 at 3.40 Å)", "Co": "4 S (2 at 2.25 and 2 at 2.34 Å) and 4 Zr at 3.13 Å [CoS₄ tetrahedron, angles 105 to 118°]", "Zr": "6 S (2 at 2.59 and 4 at 2.60 Å) and 4 Co at 3.13 Å [ZrS₆ octahedron]", "S1": "2 Co at 2.34 Å (105° apart), 2 Zr at 2.59 Å and 2 K at 3.14 Å", "S2": "1 Co at 2.25 Å, 2 Zr at 2.60 Å and 3 K (2 at 3.33 and 1 at 3.40 Å)"}, "shortest_distances_of_other_pairs_Å": {"K–Co": 3.65, "K–K": 3.71, "Co–Co": 3.71, "Zr–Zr": 3.71}, "lowest_mixture_of_other_formulas": [{"formula": "K2Zr2S5", "space_group": "P2_1/m", "share_of_atoms": 0.75, "formation_energy_eV_per_atom": -1.77, "structure_is_from": "our own calculations"}, {"formula": "CoS", "space_group": "F-43m", "share_of_atoms": 0.167, "formation_energy_eV_per_atom": -0.51, "structure_is_from": "our own calculations"}, {"formula": "Co", "share_of_atoms": 0.083}], "energy_above_that_mixture_meV_per_atom": -42}, "notes_on_the_results": {"notes": ["Through its 4 S, Co shares edges with 4 Zr, and corners with 2 Co (Co–S–Co 105°). Through its 6 S, Zr shares edges with 4 Co and 2 Zr, and corners with 2 Zr (Zr–S–Zr 142°). That count leaves out K.", "The formation energy is relative to bcc K, ferromagnetic fcc Co (lower in r²SCAN than its usual form), ω-Zr (lower in r²SCAN than its usual form) and orthorhombic S₈.", "Another structure of this formula, one from Alexandria in space group P2_1/m, lies 6 meV per atom above the crystal."]}, "run_times": {"relaxation_and_ground_state": ["The learned potential PET-OMat, first guess at the structure, which DFT may not use (12 atoms): 8 s on 4 vCPUs (Intel Xeon).", "r²SCAN single point, 4 runs (12 atoms): from 13 s (144 k-points, light settings) to 37 s (144 k-points, spin-polarised, light settings) on 4 vCPUs (Intel Xeon), summing to 1.8 min.", "r²SCAN single point, 13 runs (spin-polarised): from 7 s (12 atoms, 192 k-points, light settings) to 60 s (48 atoms, 48 k-points, light settings) on 16 vCPUs, summing to 6.2 min.", "r²SCAN relaxation, 2 runs (spin-polarised): 28 s (12 atoms, 144 k-points, 6 steps) and 34 s (24 atoms, 45 k-points, 5 steps) on 16 vCPUs (Intel Xeon).", "r²SCAN single point with band energies, 3 runs (24 atoms, 72 k-points, spin-polarised): from 39 s (bands at 8 k-points) to 54 s (bands at 100 k-points) on 16 vCPUs (Intel Xeon), summing to 2.2 min.", "Together these used 2.6 vCPU-hours."]}}